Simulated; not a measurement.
{"formula": "Ni(NO3)2", "space_group": "Pa-3", "property": "electronic permittivity and Born charges", "method": {"name": "HSE06 perturbation theory, with the ions held, on the structure from r²SCAN+U (U = 2.4 eV on Ni), in its magnetic order", "program": "dft", "known_error": "In our tests of HSE06 on 15 magnetic insulators, beside four in which it gave no value or didn't finish, the electronic permittivity was typically 6% from the measured one, and no crystal's mean error was much over 10%, except in two compounds of Eu, whose values were 20 and 51% too high."}, "notes": ["The indices and the reflectance, at normal incidence, hold well below the gap and above the vibrations, and the polarisability is by Clausius and Mossotti's relation.", "Tensors have x along a and y in the plane of a and b, and a Born tensor is that of the atom at its site's listed position, with a row for each direction of the field.", "The structure's stability wasn't tested in HSE06.", "The remaining notes are on the crystal's structure and ground state.", "In our tests on oxides of divalent Mn or Ni, the gap in r²SCAN with a U was mostly too narrow, by up to 1.8 eV.", "r²SCAN+U can choose the wrong magnetic order, or give one to a crystal that really has none."], "caution": "The crystal's structure or ground state is in some doubt; see the notes after the results.", "values": {"electronic_permittivity": 2.79, "refractive_index": 1.67, "principal_refractive_indices": [1.67, 1.67, 1.67], "birefringence": 0.0, "reflectance_below_the_gap": 0.063, "electronic_polarisability_Å3_per_formula_unit": 9.06, "electronic_permittivity_tensor": [[2.79, 0, 0], [0, 2.79, 0], [0, 0, 2.79]], "born_charges_e": [{"site": "Ni", "mean": 2.39, "tensor": [[2.39, -0.03, -0.26], [-0.26, 2.39, -0.03], [-0.03, -0.26, 2.39]]}, {"site": "N", "mean": 2.27, "tensor": [[2.27, -0.51, -1.41], [-1.41, 2.27, -0.51], [-0.51, -1.41, 2.27]]}, {"site": "O", "mean": -1.15, "tensor": [[-1.29, -0.8, -0.1], [-1.08, -1.54, 0.23], [0.13, 0.43, -0.63]]}]}, "structure": {"cell": {"a": 7.409}, "sites": [["Ni", "4a", 0, 0, 0], ["N", "8c", 0.322, 0.322, 0.322], ["O", "24d", 0.0572, 0.7046, 0.3179]], "relaxed_in": "r²SCAN+U (U = 2.4 eV on Ni)", "starting_structure": "a calculated one from the Open Quantum Materials Database"}, "ground_state": {"method": "r²SCAN+U", "program": "dft", "energy_above_hull_meV_per_atom": 0, "magnetic_order": "ferromagnetic", "kind_of_order_is_decided_in_this_method": false}, "notes_on_the_results": {"notes": ["The remaining notes are on the crystal's structure and ground state.", "The magnetic order is undecided, since the lowest states are too close to rank with confidence.", "The gap depends on the order: in r²SCAN+U and on the same k-points, another state, with opposed spins and no net moment, has a gap that is 0.08 eV wider."]}, "run_times": {"this_property": ["HSE06 single point (36 atoms, 2×2×2 k-mesh, spin-polarised): 26 s on 16 vCPUs (Intel Xeon).", "HSE06 DFPT permittivity and Born charges with their ground state (36 atoms, 2×2×2 k-mesh, further k-points of its own for the field's response, spin-polarised): 2.4 min on 32 vCPUs (Intel Xeon).", "Together these used 83 vCPU-minutes."]}}